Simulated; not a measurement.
{"formula": "YGa3", "space_group": "R-3m", "property": "plasma frequency and Fermi velocity", "method": {"name": "r²SCAN", "program": "The DFT code and BoltzTraP2 26.3.1", "known_error": "In our tests on 28 metals, its plasma frequencies missed the measured ones by 13% in the median and were mostly too high, most of all in the magnets Fe and FeSn, at 1.7 and 2.6 times the measured."}, "notes": ["BoltzTraP2 interpolated the bands from 1513 irreducible k-points. The sums over the Fermi surface are at 300 K, without spin–orbit coupling. The plasma frequency is Drude's, unscreened. All electrons are taken to have one mean free path λ, which isn't calculated. Correlations that make electrons heavier are left out."], "caution": "The crystal's structure or ground state is in some doubt; see the notes after the results.", "values": {"plasma_frequency_eV": 3.66, "rms_fermi_velocity_1e5_m_per_s": 6.04, "resistivity_times_mean_free_path_1e-16_ohm_m2": 24.8, "lowest_plasma_frequency_eV": 3.32, "highest_plasma_frequency_eV": 4.26, "resistivity_times_mean_free_path_along_best_axis_1e-16_ohm_m2": 20.1, "resistivity_times_mean_free_path_along_worst_axis_1e-16_ohm_m2": 28.1}, "structure": {"cell": {"a": 6.216, "c": 27.429}, "sites": [["Y", "6c", 0, 0, 0.1319], ["Y", "6c", 0, 0, 0.2877], ["Ga", "18h", 0.1399, 0.8601, 0.4565], ["Ga", "18h", 0.1601, 0.8399, 0.0415]], "relaxed_in": "r²SCAN", "starting_structure": "a guess, made by putting other elements into another crystal's structure, and relaxing or resizing it with learned potentials"}, "ground_state": {"method": "r²SCAN", "program": "dft", "energy_above_hull_meV_per_atom": 22, "magnetic_order": "none"}, "notes_on_the_results": {"notes": ["The plasma frequency is 3.32 eV in the ab plane and 4.26 along c, with a root mean square of 3.66. On their own k-mesh, these sums have 0.27 states per eV and atom at the Fermi level.", "The resistivity times λ is 28.1 × 10⁻¹⁶ Ω m² in the ab plane and 20.1 along c, with a harmonic mean of 24.8.", "The remaining notes are on the crystal's structure and ground state.", "Another structure of this formula, one from the Materials Project in space group P6_3/mmc, lies 14 meV per atom below the crystal."]}, "run_times": {"this_property": ["r²SCAN single point with band energies, 9 runs (16 atoms, 196 k-points): from 9 s (bands at 35 k-points) to 86 s (bands at 1,513 k-points) on 16 vCPUs (AMD EPYC), summing to 5.4 min.", "BoltzTraP2, band interpolation and Boltzmann transport, 5 runs (16 atoms, 4 bands): from 3 s (35 irreducible k-points) to 15 s (1,513 irreducible k-points) on 4 vCPUs (Intel Xeon), summing to 34 s.", "Together these used 89 vCPU-minutes."]}}